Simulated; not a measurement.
{"formula": "Co3Ga", "space_group": "Pmmn", "property": "surface energy and work function", "of": {"face": "(0 1 0)", "terminations": ["2 Co, with CoGa at 1.24 Å beneath it as cut", "CoGa, with 2 Co at 1.24 Å beneath it as cut"]}, "method": {"name": "r²SCAN on a slab", "program": "dft", "known_error": "In our r²SCAN tests on four faces of Fe and Ni, work functions were 0.25 to 1.0 eV too low, and Fe's mean surface energy matched measurement; other magnets' are untested."}, "notes": ["The slab was started in the crystal's magnetic order, and no other was tried at the face.", "The surface stress is rough: in our test on one face of a metal, it went from 0.8 to 1.9 N/m with the mesh and the thickness.", "The moments are sizes, for each element's outermost atoms, however deep those lie. Each is within a sphere whose radius is about 0.4 of its atom's shortest bond, so a change in that bond at the face changes the value by that alone.", "The cut breaks 32.7 Co–Co (2.44 to 2.55 Å) and 32.7 Co–Ga (2.48 to 2.55 Å) bonds per nm², for the two new faces together.", "The slab's two sides differ, so its energy and stress are their means, and any pair of numbers is in the order of the terminations.", "The slab is bare and stoichiometric. A learned potential (PET-OMat) chose its cut and starting positions, from which r²SCAN relaxed it, with its middle held. A reconstruction may have been missed, and no other thickness was tried.", "The remaining notes are on the crystal's structure and ground state.", "r²SCAN puts the magnetic metals Cr, Fe and Co too low in energy beside many of their compounds, so one that has been made can seem unstable, most of all where that element is among its competing phases.", "r²SCAN can give a metal moments that are too large, or that the real one lacks, and can choose the wrong order."], "structure": {"origin_choice": 2, "cell": {"a": 4.163, "b": 4.951, "c": 4.408}, "sites": [["Co", "2a", 0.25, 0.25, 0.1628], ["Co", "4e", 0.25, 0.0037, 0.66], ["Ga", "2b", 0.25, 0.75, 0.1629]], "relaxed_in": "r²SCAN", "starting_structure": "a calculated one from the Open Quantum Materials Database", "slab": {"atoms": 24, "thickness_A": 14.9, "surface_cell": {"a": 4.16, "b": 4.41, "gamma": 90.0}}}, "values": {"mean_surface_energy_J_per_m2": 2.0, "work_function_eV": [4.49, 4.39], "mean_tensile_surface_stress_averaged_over_directions_N_per_m": 1.5, "outer_atoms_move_out_from_slab_middle_A": [{"Co": -0.15}, {"Co": -0.08, "Ga": 0.01}], "moment_within_spheres_of_topmost_atoms_μB": [{"Co": 1.97}, {"Co": 1.96}], "their_moment_within_spheres_in_the_crystal_μB": [{"Co": 1.76}, {"Co": 1.72}]}, "ground_state": {"method": "r²SCAN", "program": "dft", "energy_above_hull_meV_per_atom": 60, "magnetic_order": "ferromagnetic"}, "notes_on_the_results": {"notes": ["Another cut of this face gives 1.95 J/m².", "The remaining notes are on the crystal's structure and ground state.", "Another structure of this formula, one built by analogy with a form of Fe₃Ga, in space group Fm-3m, lies 49 meV per atom below the crystal."]}, "run_times": {"this_property": ["The learned potential PET-OMat, first guess at the structure, which DFT may not use (8 atoms): 11 s on 4 vCPUs (Intel Xeon).", "The learned potential PET-OMat, screening and relaxations of candidate slabs, 3 runs (at most 96 atoms): from 28 s (1 face) to 89 s (13 faces) on 16 vCPUs, summing to 2.5 min.", "r²SCAN relaxation in a fixed cell, 4 runs (spin-polarised, cell with vacuum): from 55 s (24 atoms, 72 k-points, 4 steps) to 4.9 min (24 atoms, 81 k-points, 6 steps) on 16 vCPUs (Intel Xeon), summing to 12 min.", "r²SCAN single point, 8 runs (spin-polarised): from 12 s (8 atoms, 2,288 k-points) to 1.7 min (24 atoms, 169 k-points, cell with vacuum) on 16 vCPUs, summing to 6.8 min.", "Together these used 5.6 vCPU-hours.", "These runs were for 4 cuts of its faces together."]}}